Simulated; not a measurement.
{"formula": "CsCuInBr6", "space_group": "P1", "property": "band gap", "method": {"name": "HSE06, without phonons or spin–orbit coupling", "program": "dft", "known_error": "In our tests on 44 magnetic insulators of 3d metals, HSE06 missed the measured gap, mostly an edge of absorption, by 0.7 eV on average, and was usually too wide."}, "notes": ["Whether the gap is direct is judged in the zone of the magnetic cell, which is twice as large as the crystal's primitive cell and folds its bands.", "HSE06 with spin–orbit coupling isn't set up here for magnets.", "Spin–orbit coupling, which is left out, may change this gap.", "The remaining notes are on the crystal's structure and ground state.", "r²SCAN+rVV10 can choose the wrong magnetic order, or give one to a crystal that really has none."], "caution": "The crystal's structure or ground state is in some doubt; see the notes after the results.", "structure": {"cell": {"a": 6.59, "b": 6.556, "c": 6.962, "alpha": 93.75, "beta": 101.86, "gamma": 103.61}, "sites": [["Cs", "1a", 0, 0, 0], ["Cu", "1a", 0.1261, 0.7155, 0.5671], ["In", "1a", 0.5346, 0.4421, 0.4583], ["Br", "1a", 0.1939, 0.5466, 0.2527], ["Br", "1a", 0.3153, 0.1001, 0.6021], ["Br", "1a", 0.444, 0.6505, 0.7767], ["Br", "1a", 0.5793, 0.227, 0.1551], ["Br", "1a", 0.7996, 0.8157, 0.4186], ["Br", "1a", 0.9014, 0.4322, 0.7094]], "relaxed_in": "r²SCAN+rVV10", "starting_structure": "a calculated one from the Alexandria database"}, "values": {"band_gap_eV": 1.95, "gap_type": "indirect", "least_direct_gap_eV": 1.98, "band_gap_with_spin_orbit_eV": null, "sizes_of_the_largest_moments_within_atomic_spheres_μB": {"Cu": 0.56}}, "ground_state": {"method": "r²SCAN+rVV10", "program": "dft", "energy_above_hull_meV_per_atom": 57, "band_gap_eV": 0.81, "magnetic_order": "antiferromagnetic"}, "notes_on_the_results": {"notes": ["The remaining notes are on the crystal's structure and ground state.", "The crystal's relaxation moved far from the starting structure."]}, "run_times": {"this_property": ["HSE06 single point with band energies (18 atoms, 18 k-points, bands at 9 k-points, spin-polarised): 58 s on 32 vCPUs (Intel Xeon)."]}}